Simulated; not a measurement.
{"formula": "KTl2TbBr6", "space_group": "R3", "property": "Bader charges", "method": {"name": "r²SCAN+rVV10, with Bader's analysis of the density", "program": "our DFT code", "known_error": "In our tests on ten compounds of lanthanides with 4f in the core, our DFT code's charge on the lanthanide was 0.03 to 0.08 e higher than VASP's, and no other element's differed by more."}, "notes": ["A Bader charge is not an oxidation state: in a salt it's usually smaller, and in an alloy it also counts how the atoms share the space.", "Our own script averages the atoms' charges, and gives any maximum of the density on a bond between two like atoms of a non-metal or metalloid to those atoms.", "The values leave out spin–orbit coupling.", "The remaining notes are on the crystal's structure and ground state.", "Tb is calculated as trivalent, with its 4f electrons held in the core, so their moment and levels are left out. Its PAW file is pslibrary's, regenerated with an added f projector that was set by agreement with VASP.", "The gap in r²SCAN+rVV10 is usually too narrow, but the 4f levels that are left out, above all Pr's and Tb's, can really lie inside a wide gap, and make the real one narrower still.", "With spin–orbit coupling a gap in r²SCAN+rVV10 is usually too narrow, so it needn't be nearer the real one than the gap without.", "The ground state's values with spin–orbit coupling are our DFT code's without it, plus the changes that VASP finds in r²SCAN, since our DFT code can't add it with our PAW files that hold 4f electrons in the core."], "caution": "The crystal's structure or ground state is in some doubt; see the notes after the results.", "values": {"mean_charges_e": {"K": 0.84, "Tl": 0.71, "Tb": 2.03, "Br": -0.72}, "mean_basin_volumes_Å3": {"K": 21.1, "Tl": 35.4, "Tb": 16.5, "Br": 41.8}}, "structure": {"cell": {"a": 8.137, "c": 19.076}, "sites": [["K", "3a", 0, 0, 0], ["Tl", "3a", 0, 0, 0.2185], ["Tl", "3a", 0, 0, 0.733], ["Tb", "3a", 0, 0, 0.5103], ["Br", "9b", 0.022, 0.7403, 0.6018], ["Br", "9b", 0.076, 0.3505, 0.0999]], "relaxed_in": "r²SCAN+rVV10", "starting_structure": "a calculated one from the Alexandria database"}, "ground_state": {"method": "r²SCAN+rVV10", "program": "our DFT code", "energy_above_hull_meV_per_atom": 35, "magnetic_order_without_4f_moments": "none"}, "notes_on_the_results": {"notes": ["The remaining notes are on the crystal's structure and ground state.", "The ground state's band edges weren't searched for again with spin–orbit coupling, so its gap with that may be too wide."]}, "run_times": {"this_property": ["Our DFT code, r²SCAN+rVV10 single point with Bader charges (10 atoms, 5×5×5 k-mesh): 41 s on 4 vCPUs (Intel Xeon)."]}}